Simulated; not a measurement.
{"formula": "SrAu2Zn2In", "space_group": "P-3m1", "property": "Bader charges", "method": {"name": "r²SCAN, with Bader's analysis of the density", "program": "our DFT code", "known_error": "In our tests on over 100 crystals, our DFT code's and VASP's mean charges of an element differed by 0.01 e in the median, and by about 0.3 e at most, in perchlorates, where our DFT code's match a calculation with all the electrons."}, "notes": ["A Bader charge is not an oxidation state: in a salt it's usually smaller, and in an alloy it also counts how the atoms share the space.", "Our own script averages the atoms' charges, and gives any maximum of the density on a bond between two like atoms of a non-metal or metalloid to those atoms.", "Electrons between the atoms, as in an electride, count as an atom's unless the density has a maximum there.", "The values leave out spin–orbit coupling."], "values": {"mean_charges_e": {"Sr": 1.45, "Au": -1.14, "Zn": 0.16, "In": 0.52}, "mean_basin_volumes_Å3": {"Sr": 19.8, "Au": 28.3, "Zn": 17.2, "In": 18.9}}, "structure": {"cell": {"a": 4.485, "c": 7.446}, "sites": [["Sr", "1a", 0, 0, 0], ["Au", "2d", "1/3", "2/3", 0.2977], ["Zn", "2d", "1/3", "2/3", 0.7016], ["In", "1b", 0, 0, 0.5]], "relaxed_in": "r²SCAN", "starting_structure": "a calculated one from the Alexandria database"}, "ground_state": {"method": "r²SCAN", "program": "our DFT code", "energy_above_hull_meV_per_atom": 47, "magnetic_order": "none"}, "run_times": {"this_property": ["Our DFT code, r²SCAN single point with Bader charges (6 atoms, 847 k-points): 19 s on 4 vCPUs (AMD EPYC)."]}}